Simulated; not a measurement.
{"material": "amorphous Ge₂₉As₂₂Se₂₇S₂₂", "nominal_atomic_percent": {"As": 22.0, "Ge": 29.0, "S": 22.0, "Se": 27.0}, "how_its_cells_were_made": "A learned potential (a NEP) cooled 6 melts of about 100 atoms (starting temperature 1200 K) at 0.7 K/ps, under 0.3 GPa, and another, PET-MAD, annealed them. VASP, in r²SCAN+rVV10 without spin, then relaxed each glass's atoms and volume at 0 K. The melts were cooled under a load, which was chosen to bring six trial glasses near their measured densities. So fast a quench leaves more disorder than a real glass has, and the composition may really crystallise or unmix.", "cell": "Number 6 of 6. One cell's values scatter about the glass's.", "atoms_in_the_cell": {"As": 22, "Ge": 29, "S": 22, "Se": 27}, "structure": {"method": "A learned potential's quench, last relaxed in r²SCAN+rVV10 by our DFT code.", "cubic_cell_side_angstrom": 14.053, "positions_angstrom": {"As": [[11.19, 2.71, 11.04], [3.28, 12.78, 2.62], [1.21, 11.01, 13.85], [6.34, 7.98, 2.08], [8.63, 7.19, 2.65], [0.6, 13.39, 14.03], [11.97, 6.35, 11.92], [6.65, 12.35, 0.95], [11.14, 10.74, 7.44], [2.21, 11.17, 4.22], [0.07, 10.0, 1.72], [13.97, 11.83, 3.43], [9.67, 12.45, 10.01], [3.4, 10.97, 0.92], [10.53, 5.31, 13.71], [2.36, 9.31, 2.53], [9.85, 10.03, 9.42], [11.61, 9.96, 11.13], [12.05, 12.41, 10.81], [1.04, 13.74, 2.38], [12.64, 12.45, 8.42], [8.01, 6.02, 4.76]], "Ge": [[12.3, 7.21, 4.93], [0.01, 2.5, 5.35], [5.84, 9.56, 6.09], [7.61, 1.11, 6.95], [2.95, 6.16, 10.64], [8.87, 12.2, 12.29], [5.29, 0.94, 4.57], [4.64, 4.2, 1.91], [1.55, 5.31, 13.79], [5.24, 6.58, 11.71], [9.21, 8.99, 4.22], [5.71, 6.72, 4.15], [9.09, 0.7, 3.77], [10.12, 2.94, 8.69], [7.09, 4.98, 9.31], [6.69, 10.42, 2.65], [2.99, 1.99, 13.55], [7.79, 3.83, 3.8], [7.1, 9.25, 11.22], [0.95, 11.62, 8.07], [8.85, 6.17, 12.16], [9.15, 12.86, 0.93], [13.62, 5.27, 3.04], [12.89, 9.13, 7.86], [3.61, 9.49, 9.5], [1.75, 0.99, 7.95], [12.04, 0.88, 7.7], [0.28, 5.49, 7.04], [3.93, 3.0, 10.09]], "S": [[4.3, 4.94, 3.99], [7.75, 7.91, 13.02], [6.64, 2.77, 5.52], [8.22, 1.59, 9.01], [6.8, 11.42, 12.81], [2.07, 4.19, 9.94], [13.95, 1.42, 9.04], [8.94, 0.19, 13.19], [2.66, 13.87, 13.18], [7.06, 0.27, 3.04], [0.45, 6.75, 4.61], [1.94, 13.13, 6.76], [12.94, 0.64, 5.5], [12.78, 3.96, 6.41], [8.77, 10.93, 3.34], [5.38, 11.01, 4.41], [5.34, 3.8, 8.53], [9.74, 2.83, 3.56], [10.55, 3.15, 13.16], [10.21, 6.89, 10.54], [1.35, 6.8, 12.17], [11.46, 5.65, 3.62]], "Se": [[7.59, 4.25, 11.49], [2.18, 11.31, 10.09], [2.41, 7.59, 8.77], [6.32, 7.22, 9.48], [10.29, 11.09, 13.87], [13.43, 8.82, 10.13], [5.08, 10.73, 8.03], [10.73, 13.67, 2.47], [3.75, 5.86, 0.46], [3.46, 0.77, 9.56], [11.6, 9.34, 4.31], [12.07, 6.9, 7.3], [0.78, 9.73, 6.6], [4.47, 7.66, 5.91], [5.69, 13.89, 6.76], [12.84, 4.42, 10.86], [3.75, 2.02, 1.76], [9.47, 0.01, 6.0], [4.83, 2.81, 12.3], [4.52, 9.05, 11.72], [2.22, 2.6, 6.24], [8.86, 4.9, 7.81], [8.15, 8.99, 6.41], [6.96, 3.94, 1.54], [0.29, 3.06, 3.04], [0.91, 3.08, 13.34], [13.81, 6.32, 0.95]]}}, "density": {"method": "The volume that VASP's r²SCAN+rVV10 gave after the learned potential's quench.", "known_error": "It was about 4% under the measured density in 32 chalcogenide glasses and films.", "g_per_cm3": 3.94}, "thermal_conductivity": {"method": "Calculated by the harmonic theory of Allen and Feldman, in r²SCAN+rVV10 without spin, by our plane-wave PAW DFT code. That relaxed the cell's atoms again at its volume, to 0.003 eV/Å, and found its force constants by perturbation theory, at 300 eV and Γ. They were interpolated to 4×4×4 wavevectors, with the long-ranged forces of the Born charges. A mode's diffusivity sums its couplings to the others by the heat flux, and we gave that sum's delta function a Gaussian's standard deviation of 0.51 meV, which is four spacings of the lower half of the modes. The modes have Bose–Einstein statistics, and the structure is frozen at every temperature. Anharmonicity, the long free paths of sound waves, any electrons' heat and a film's interfaces are left out.", "known_error": "It usually reads low, and it failed its check on changes. For about 35 chalcogenide glasses and films at room temperature, it gave a median of about 0.75 of the measured value, and 0.6 to 1.15 for eight in ten. Most bulk selenides read about 0.7, as did Ge₂Sb₂Te₅, the best-measured film, while one laboratory's films and two Te-rich glasses mostly read high. It followed the changes among bulk Ge–Ga–Se glasses, but among like tellurides it did worse than assuming none. Other temperatures are unchecked, and many such glasses soften or crystallise below 600 K.", "at_300_k_w_per_m_k": 0.145, "along_x_y_and_z_at_300_k_w_per_m_k": [0.129, 0.156, 0.15], "by_temperature_w_per_m_k": {"100 K": 0.126, "150 K": 0.136, "200 K": 0.141, "250 K": 0.144, "300 K": 0.145, "400 K": 0.147, "500 K": 0.147, "600 K": 0.148}}, "dielectric_response": {"method": "Perturbation theory in r²SCAN+rVV10 by our DFT code, on one shifted k-point, with the ions' part from the harmonic modes at Γ. One soft mode can dominate that part in a cell.", "known_error": "These weren't checked against measurements, and defect levels in a quenched cell's gap can inflate them. In 99 chalcogenide cells the electronic constant was a median 6% above that of a method in VASP, and the static one 9%.", "electronic_dielectric_constant": 7.61, "static_dielectric_constant": 11.9, "mean_born_charges_e": {"As": 0.19, "Ge": 2.38, "S": -1.64, "Se": -1.38}}, "run_times": ["r²SCAN+rVV10 relaxation, perturbation theory with a field and Allen–Feldman sums in our DFT code (100 atoms): 844 s on 16 vCPUs (AMD EPYC)."]}